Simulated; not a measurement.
{"formula": "LaNi4Cu8", "space_group": "I4/mmm", "property": "optical response and colour of a metal", "method": {"name": "r²SCAN", "program": "dft", "known_error": "In our tests on 21 metals, its reflectance near 633 nm missed the measured one by 4 percentage points in the median, but by 19 to 28 in copper, TiN and AuAl₂, and in an earlier test by 38 in VN."}, "notes": ["The spectrum is that of independent particles, without local fields or spin–orbit coupling. The free electrons' damping isn't calculated, but taken as 0.1 eV. The transitions between bands are smeared by 0.1 eV, and their lifetimes, which would smooth peaks and dips, are left out.", "A reflectance is a flat surface's at normal incidence, and the colour is that of its mirror reflection in daylight. They and ε are means over polarisations. The film is free-standing and has that mean ε, and the sunlight is AM1.5G. The sphere is far smaller than the wavelength, and a value for a range is a mean over photon energy.", "r²SCAN puts the filled d bands of Cu too high, so any transitions from them begin too low, in a true metal by some tenths of an eV. r²SCAN misplaces the f levels of La, so the transitions from or to them are unreliable.", "The lowest plasmon is taken as the first energy at which ε₁ rises through zero with an ε₂ under 2, or under 5 if that zero is sharp. The strongest peak of energy loss can lie far higher. Over 8 eV ε₁ often grazes zero, so the plasmon can be many eV wide, and another zero could have counted. Its energy hasn't been tested against measurement."], "values": {"unscreened_plasma_energy_of_free_electrons_eV": 3.59, "least_unscreened_plasma_energy_over_polarisations_eV": 3.5, "polarisation_of_plasmon_and_onset": "none, as they are those of the mean ε", "lowest_plasmon_eV": 9.15, "interband_onset_eV": null, "reflectance_percent": {"450 nm": 55, "550 nm": 56, "633 nm": 56, "650 nm": 57}, "permittivity_at_633_nm": {"ε1": -3.4, "ε2": 19}, "interband_ε2": {"0.5 eV": 94, "0.75 eV": 61, "1 eV": 35, "1.25 eV": 28, "1.5 eV": 24, "2 eV": 18, "3 eV": 13, "5 eV": 6.2}, "plasmonic_quality_−ε1/ε2_at_633_nm": 0.18, "colour_CIELAB": {"L*": 79, "a*": 0, "b*": 1, "C*": 1}, "sunlight_absorbed_by_an_opaque_piece_percent": 37, "daylight_through_a_10_nm_film_percent": 24, "width_of_hyperbolic_range_eV": 0.0, "absorption_of_a_small_sphere_in_water_um2_per_um3": {"400 to 700 nm": 16, "700 to 1350 nm": 5.2}, "mean_interband_ε2_from_800_to_2500_nm": 45}, "structure": {"cell": {"a": 8.362, "c": 4.784}, "sites": [["La", "2a", 0, 0, 0], ["Ni", "8f", 0.25, 0.25, 0.25], ["Cu", "8i", 0.3542, 0, 0], ["Cu", "8j", 0.2669, 0.5, 0]], "relaxed_in": "r²SCAN", "starting_structure": "a calculated one from the Alexandria database"}, "ground_state": {"method": "r²SCAN", "program": "dft", "energy_above_hull_meV_per_atom": 40, "magnetic_order": "none"}, "notes_on_the_results": {"notes": ["The free electrons' plasma energy is 3.59 eV (3.6 across c and 3.5 along c). With the transitions between bands, the lowest plasmon lies at 9.15 eV, where the mean ε₁ rises through zero and ε₂, with the free electrons' part, is 2.0.", "The mean ε₂ of the transitions between bands is already over 1 at 0.3 eV, the lowest energy that is looked at, so no onset is given. A clear window, in which it stays under 1 just above the plasmon, is looked for only where the plasmon lies under 5 eV.", "The absorption of a small sphere of it in water has no strong, clear peak between 0.5 and 5 eV, but rises to 84 μm² per μm³ by 5 eV. The sphere's plasmon needs ε₁ near −3.5 and a small ε₂."]}, "run_times": {"this_property": ["r²SCAN single point with independent-particle optics (13 atoms, 360 k-points, 206 bands, k·p interpolation between the k-points): 2.6 min on 4 vCPUs (AMD EPYC)."]}}